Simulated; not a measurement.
{"formula": "NiHfCl6", "space_group": "P-31c", "property": "altermagnetism and spin splitting", "method": {"name": "r²SCAN+U+rVV10 (U = 2.4 eV on Ni)", "program": "dft", "known_error": "Its classing of a given order agreed with a second analysis for all 137 antiferromagnets in our tests, so it is as sure as the calculated order and structure."}, "notes": ["In the calculated order, spins are opposed in all of the Ni–Ni pairs at 5.85 Å and in none at 6.15 Å. The real crystal's pattern can be another.", "The values leave out spin–orbit coupling.", "The remaining notes are on the crystal's structure and ground state.", "In our tests on five chlorides and bromides, the gap in r²SCAN with a U was up to 1.5 eV too narrow.", "r²SCAN+U+rVV10 can choose the wrong magnetic order, or give one to a crystal that really has none."], "values": {"is_altermagnet": false, "largest_spin_moment_within_a_sphere_μB": 1.68}, "structure": {"cell": {"a": 6.155, "c": 11.708}, "sites": [["Ni", "2a", 0, 0, 0.25], ["Hf", "2c", "1/3", "2/3", 0.25], ["Cl", "12i", 0.0165, 0.3287, 0.131]], "relaxed_in": "r²SCAN+U+rVV10 (U = 2.4 eV on Ni)", "starting_structure": "a calculated one, made by putting other elements into a structure from the Materials Project or the Crystallography Open Database and relaxing it with the learned potential PET-OMat"}, "ground_state": {"method": "r²SCAN+U+rVV10", "program": "dft", "energy_above_hull_meV_per_atom": 0, "magnetic_order": "antiferromagnetic"}, "notes_on_the_results": {"notes": ["It isn't an altermagnet, since an inversion takes one spin's atoms to the other's, which makes the two spins' bands the same at every k-point. None of the orders that were searched is one."]}}